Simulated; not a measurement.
{"material": "amorphous Ge₄₆Si₁₇Se₃₇", "family": "infrared chalcogenide glasses", "design": {"base": "Ge", "second": "Si", "second_percent": 17, "third": "Se", "third_percent": 37, "fourth": null, "fourth_percent": 0}, "nominal_atomic_percent": {"Ge": 46.0, "Se": 37.0, "Si": 17.0}, "method": "A learned potential (a NEP) cooled 6 melts of about 100 atoms (starting temperature 1200 K) at 0.7 K/ps, under 0.3 GPa, and another, PET-MAD, annealed them. r²SCAN+rVV10 then relaxed each glass's atoms and volume at 0 K. The melts were cooled under a load, which was chosen to bring six trial glasses near their measured densities. So fast a quench leaves more disorder than a real glass has, and the composition may really crystallise or unmix. VASP then calculated the cells in r²SCAN+rVV10 at one k-point, without spin. A cell counts as relaxed if no force is over 0.15 eV/Å. A learned potential proposes how the ions follow a strain or a field, and directions in which it slides are pinned. That can leave one cell's modulus a fifth too high. The moduli are Voigt's averages, an upper bound. Neighbours are counted within 0.4 Å of the sum of their covalent radii but not across four-membered rings, and their means are over the atoms. The mean bond length averages each kind of bond's median. The formation energy is from the elements' crystals and molecules, whose runs had their own cutoff and k-meshes, with no correction. The electrons' responses are plain r²SCAN's. The spectrum is of independent electrons on a finer mesh, with the empty bands raised by HSE06's shift. Tauc's line is fitted where α is 100,000 to 400,000 per cm. The index is at 1550 nm, from that spectrum alone. The index leaves out the defects' absorption, below the Tauc gap or under 0.25 eV in r²SCAN. From that cut up to the foot of the range of Tauc's fit, or to 0.2 eV above the cut if that is higher, ε₂ is capped by a curve of Tauc's form, (1 − cut/E)², which is scaled to meet the spectrum there, so that ε₂ falls to zero with no step. That shape is a choice. The index's standard error holds the cut and the cap still. A nearly gapless cell's index can be a fifth from the others'.", "check_against_measurements": {"summary": "Against measurements on chalcogenide films and glasses, this method's mean error, and its root-mean-square error in a change, were: density 3% low and 4% (32 cases, and 1 with no value); Young's modulus 14% low and 20% (32 cases); index 7% high and 11% (18 cases); dielectric constant κ 4% high and 24% (8 cases, and 2 with no value); Tauc gap 22% low and 29% (27 cases). Over amorphous materials of all sorts, they were 1% high and 2% for 50 bond lengths, and 1% high and 13% for 53 coordination numbers. Between like materials the Tauc gap did no better than predicting no change. There were too few cases to judge dielectric constant κ. No formation energy or thermal conductivity was compared. The check didn't have the cap on the spectrum, so the errors with that are untested.", "properties": {"density": {"bar": "met", "least_change_taken_as_resolved": "10%"}, "Young's modulus": {"bar": "missed, with an error in a change of 20%, against a bar of 13% and 44% for predicting no change", "least_change_taken_as_resolved": "22%"}, "refractive index": {"bar": "missed, with an error in a change of 11%, against a bar of 3.5% and 22% for predicting no change", "least_change_taken_as_resolved": "13%"}, "mean bond length": {"bar": "missed, with an error in a change of 2.7% among films, against a bar of 2% and 22% for predicting no change", "least_change_taken_as_resolved": "4%"}, "mean coordination number": {"bar": "missed, with an error in a change of 13% (15% among films), against a bar of 10% and 69% for predicting no change", "least_change_taken_as_resolved": "17%"}}, "failed": {"Tauc gap, between like materials": "an error in a change of 29%, against a bar of 9% and 24% for predicting no change"}}, "density_g_per_cm3": {"mean": 4.42, "standard_error": 0.025, "cells": 6}, "youngs_modulus_gpa": null, "refractive_index": {"mean": 3.489, "standard_error": 0.018, "cells": 4}, "static_dielectric_constant": {"mean": 17.719, "standard_error": 1.009, "cells": 3}, "tauc_gap_ev": {"mean": 0.891, "standard_error": 0.026, "cells": 4}, "mean_coordination": {"mean": 3.263, "standard_error": 0.01, "cells": 6}, "mean_bond_length_angstrom": {"mean": 2.428, "standard_error": 0.005, "cells": 6}, "formation_energy_ev_per_atom": {"mean": -0.07, "standard_error": 0.003, "cells": 6}, "reuss_lower_bound_on_youngs_modulus_gpa": null, "neighbours": {"Ge": {"Ge": {"number": 2.246, "median_distance_angstrom": 2.487}, "Se": {"number": 1.069, "median_distance_angstrom": 2.467}, "Si": {"number": 0.525, "median_distance_angstrom": 2.422}}, "Se": {"Ge": {"number": 1.329, "median_distance_angstrom": 2.467}, "Si": {"number": 0.878, "median_distance_angstrom": 2.295}}, "Si": {"Ge": {"number": 1.422, "median_distance_angstrom": 2.422}, "Se": {"number": 1.912, "median_distance_angstrom": 2.295}, "Si": {"number": 0.667, "median_distance_angstrom": 2.353}}}, "spectrum": {"note": "Near and below the gap it includes the defect states that so fast a quench leaves. There one cell's transition can dominate, and so coarse a mesh can exaggerate it. Points that those lowest transitions dominate are left out.", "photon_energy_ev": [0.9, 1.4, 1.9, 2.4, 2.9, 3.4, 3.9], "epsilon_2": [2.901, 3.918, 5.893, 7.962, 10.213, 11.633, 12.504]}, "each_cells_hse06_gap_between_levels_at_gamma_ev": [0.646, 0.674, 0.798, 1.051], "hse06_shift_of_the_spectrum_ev": 0.354, "each_cells_refractive_index": [3.436, 3.501, 3.504, 3.514], "notes_on_the_results": {"why_null": "Values of youngs_modulus_gpa and reuss_lower_bound_on_youngs_modulus_gpa that aren't known to be sound are left out.", "remarks": ["Cell 1 gave no response to a field. Its ε∞ was very uneven or far too large, as a level in the gap can make it, and is left out.", "HSE06's highest filled and lowest empty levels at Γ may be a defect's.", "HSE06's shift is how much further apart it puts the six levels on each side of the gap, on average, than r²SCAN does.", "Tauc's line is fitted to the cells' mean r²SCAN spectrum of independent electrons, raised by HSE06's shift, where α is 100,000 to 400,000 cm⁻¹.", "The cells that have a spectrum have a mean density of 4.444 g/cm³.", "The index depends on the place and the shape of its cut. With a linear ramp from 0.2 eV below the cut to 0.2 eV above it, in place of the cap, it would be 3.729."]}, "run_times": ["melt and quench on a learned NEP in LAMMPS, and an anneal on PET-MAD-S 1.6, 6 runs (100 atoms): 765 to 999 s each on 4 vCPUs (AMD EPYC, Intel Xeon).", "r²SCAN+rVV10 relaxation in VASP, 6 runs (100 atoms): 310 to 668 s each on 16 vCPUs (AMD EPYC, Intel Xeon).", "r²SCAN response to a field in VASP, 4 runs (100 atoms): 1,581 to 2,687 s each on 16 vCPUs (AMD EPYC, Intel Xeon).", "r²SCAN+rVV10 force constants in VASP, 4 runs (100 atoms): 354 to 676 s each on 16 vCPUs (AMD EPYC, Intel Xeon).", "r²SCAN+rVV10 elastic constants in VASP, 6 runs (100 atoms): 639 to 879 s each on 16 vCPUs (AMD EPYC, Intel Xeon).", "HSE06 levels in VASP, 4 runs (100 atoms): 99 to 181 s each on 16 vCPUs (AMD EPYC).", "r²SCAN optical spectrum in VASP, 4 runs (100 atoms): 384 to 448 s each on 16 vCPUs (AMD EPYC)."]}